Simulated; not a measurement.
{"formula": "YRh3Sn2", "space_group": "P6mm", "property": "orbital make-up of the electronic states", "method": {"name": "r²SCAN, with Löwdin's projections of the states", "program": "our DFT code", "known_error": "In our tests on 61 crystals, our DFT code and VASP agreed within 0.05 eV on a centre and 1 point on a share nine times in ten, but another choice of orbitals often changes a share by 10 to 60% of itself, and typically moves a centre by 0.1 eV, or by 0.3 for an early metal's d and 0.7 for a metal's p."}, "notes": ["Our DFT code projects the states on free atoms' orbitals, made orthogonal by Löwdin's method, and our own script averages over energy, so counts and shares are approximate.", "A shell's centre is the mean energy of the middle 80% of its filled states, over all its element's atoms, and its marks are the means around their 10% and 90% points. Its count includes its share of the bonds, so a formally empty shell has one too.", "Energies are from the Fermi level, and states are counted down to −12 eV, or −17 for Y 4d, Sn 5s and Sn 5p. A shell may have gaps between its marks, so its centre is a mean and needn't be a level. Weight in a distant band can pull a mark far out, and the centre too.", "Densities of states are of both spins, and are converged to about 5%, except beside narrow peaks and in dips. Those at the Fermi level are averaged over about 0.1 eV, so beside a steep edge they take in its tail.", "The rest of the states lies in shells that aren't named, such as most elements' outer s, or in no orbital, as between the atoms. Most metals' empty p shells aren't projected on, so their neighbours' counts and shares take in part of that weight.", "The d shell of Y is wide enough to take in part of the neighbours' states, so its weight in the filled states and at the Fermi level can be too high.", "These states are calculated without spin–orbit coupling, which would split Sn 5p."], "values": {"filled_shells": {"Y 4d": {"electrons_per_atom": 1.8, "centre_eV": -2.71, "lower_mark_eV": -6.1, "upper_mark_eV": -0.8}, "Rh 4d": {"electrons_per_atom": 8.5, "centre_eV": -2.54, "lower_mark_eV": -4.5, "upper_mark_eV": -1.0}, "Sn 5s": {"electrons_per_atom": 1.3, "centre_eV": -8.28, "lower_mark_eV": -9.8, "upper_mark_eV": -4.0}, "Sn 5p": {"electrons_per_atom": 2.6, "centre_eV": -3.65, "lower_mark_eV": -6.2, "upper_mark_eV": -0.9}}, "states_at_the_fermi_level_per_eV_per_atom": 0.24, "mean_states_per_eV_per_atom_in_ranges_from_the_fermi_level": {"−1.5 to 0 eV": 0.87, "−0.3 to 0 eV": 0.3, "0 to 0.3 eV": 0.22, "0 to 1.5 eV": 0.39}, "shares_at_the_fermi_level_percent": {"Rh 4d": 54, "Sn 5p": 24, "Y 4d": 11, "Sn 5s": 2, "the rest": 8}, "states_at_the_fermi_level_per_eV_per_atom_of_its_element": {"Y 4d": 0.15, "Rh 4d": 0.26, "Sn 5s": 0.017, "Sn 5p": 0.17}}, "structure": {"cell": {"a": 5.682, "c": 4.216}, "sites": [["Y", "1a", 0, 0, 0], ["Rh", "3c", 0.5, 0, 0.1962], ["Sn", "2b", "1/3", "2/3", 0.692]], "relaxed_in": "r²SCAN", "starting_structure": "a calculated one, made by putting other elements into a structure from the Materials Project or the Crystallography Open Database and relaxing it with the learned potential PET-OMat"}, "ground_state": {"method": "r²SCAN", "program": "our DFT code", "energy_above_hull_meV_per_atom": 3, "magnetic_order": "none"}, "notes_on_the_results": {"notes": ["Within 1.5 eV of the Fermi level the density of states, per eV and atom and averaged over about 0.1 eV, is highest (1.90) at −1.45 eV. Within 1.5 eV of the Fermi level it is lowest (0.22) at +0.15 eV."]}, "run_times": {"this_property": ["Our DFT code, r²SCAN single point with density of states (6 atoms, 441 k-points, 3,136-point k-mesh for the density of states): 51 s on 4 vCPUs (AMD EPYC)."]}}